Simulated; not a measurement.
{"formula": "Ir2ZnIn4", "space_group": "R-3m", "property": "optical response and colour of a metal", "method": {"name": "r²SCAN", "program": "dft", "known_error": "In our tests on 21 metals, its reflectance near 633 nm missed the measured one by 4 percentage points in the median, but by 19 to 28 in copper, TiN and AuAl₂, and in an earlier test by 38 in VN."}, "notes": ["The spectrum is that of independent particles, without local fields or spin–orbit coupling. The free electrons' damping isn't calculated, but taken as 0.1 eV. The transitions between bands are smeared by 0.1 eV, and their lifetimes, which would smooth peaks and dips, are left out.", "A reflectance is a flat surface's at normal incidence, and the colour is that of its mirror reflection in daylight. They and ε are means over polarisations. The film is free-standing and has that mean ε, and the sunlight is AM1.5G. The sphere is far smaller than the wavelength, and a value for a range is a mean over photon energy.", "The lowest plasmon is taken as the first energy at which ε₁ rises through zero with an ε₂ under 2, or under 5 if that zero is sharp. The strongest peak of energy loss can lie far higher. Over 8 eV ε₁ often grazes zero, so the plasmon can be many eV wide, and another zero could have counted. Its energy hasn't been tested against measurement."], "structure": {"cell": {"a": 4.471, "c": 26.351}, "sites": [["Ir", "6c", 0, 0, 0.0934], ["Zn", "3a", 0, 0, 0], ["In", "6c", 0, 0, 0.1995], ["In", "6c", 0, 0, 0.3973]], "relaxed_in": "r²SCAN", "starting_structure": "a calculated one from the Alexandria database"}, "values": {"unscreened_plasma_energy_of_free_electrons_eV": 4.99, "least_unscreened_plasma_energy_over_polarisations_eV": 4.48, "polarisation_of_plasmon_and_onset": "across c", "lowest_plasmon_eV": 13.36, "interband_onset_eV": null, "reflectance_percent": {"450 nm": 52, "550 nm": 53, "633 nm": 58, "650 nm": 58}, "permittivity_at_633_nm": {"ε1": -5.7, "ε2": 17}, "interband_ε2": {"0.5 eV": 67, "0.75 eV": 42, "1 eV": 30, "1.25 eV": 25, "1.5 eV": 18, "2 eV": 16, "3 eV": 10, "5 eV": 5.4}, "plasmonic_quality_−ε1/ε2_at_633_nm": 0.34, "colour_CIELAB": {"L*": 78, "a*": 3, "b*": 2, "C*": 4}, "sunlight_absorbed_by_an_opaque_piece_percent": 38, "daylight_through_a_10_nm_film_percent": 30, "width_of_hyperbolic_range_eV": 0.0, "absorption_of_a_small_sphere_in_water_um2_per_um3": {"400 to 700 nm": 20, "700 to 1350 nm": 6.0}, "mean_interband_ε2_from_800_to_2500_nm": 34}, "ground_state": {"method": "r²SCAN", "program": "dft", "energy_above_hull_meV_per_atom": 74, "magnetic_order": "none"}, "notes_on_the_results": {"notes": ["The free electrons' plasma energy is 4.99 eV (5.2 across c and 4.5 along c). The plasmon is given for light polarised across c, where the crystal conducts best. With the transitions between bands, the lowest plasmon lies at 13.36 eV, where that polarisation's ε₁ rises through zero and ε₂, with the free electrons' part, is 0.80.", "For light polarised across c, the ε₂ of the transitions between bands is already over 1 at 0.3 eV, the lowest energy that is looked at, so no onset is given. A clear window, in which it stays under 1 just above the plasmon, is looked for only where the plasmon lies under 5 eV.", "At 633 nm, depending on the polarisation, it reflects 60% across c and 56% along c, a contrast of 4 points.", "The absorption of a small sphere of it in water has no strong, clear peak between 0.5 and 5 eV, but rises to 82 μm² per μm³ by 5 eV. The sphere's plasmon needs ε₁ near −3.5 and a small ε₂.", "From 2.38 eV to 2.82 eV, ε₁ is negative for one polarisation and positive for another, and that is the widest of several such stretches. But to count as hyperbolic it has to be larger in size than ε₂ in both, and no such range is 0.05 eV wide. Within that stretch it comes nearest at 2.60 eV, where ε is −5.1 + 13i across c and 3.4 + 10i along c."]}, "run_times": {"this_property": ["r²SCAN single point with independent-particle optics (7 atoms, 400 k-points, 105 bands, k·p interpolation between the k-points): 50 s on 4 vCPUs (AMD EPYC)."]}}